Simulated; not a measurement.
{"formula": "Mg2Ni3P", "space_group": "R-3m", "property": "phonon-limited electrical resistivity", "method": {"name": "Harmonic phonons and their coupling to the electrons by linear response in r²SCAN, without spin–orbit coupling, and then the Boltzmann equation, whose result our own script scales to the converged plasma energy", "program": "dft", "known_error": "In our tests it gave 0.35 to 1.6 times the measured resistivities of 37 compounds, and typically 0.85 times."}, "notes": ["The mesh of phonons stands for a supercell 14 Å wide. The electrons' smearing of 0.4 eV, with which the phonons were calculated, can hide a weak charge-density wave. For the sums over the Fermi surface, the phonons and their coupling were interpolated onto a much denser mesh.", "The resistivity that is given without an axis is the inverse of the conductivity's mean over directions, the mean free path is a mean too, and the plasma energy a root mean square.", "Spin fluctuations are left out, and if they are strong here they would add to the resistivity.", "In our tests on 20 superconductors, λ in r²SCAN was typically 1.5 times the value inferred from experiment."], "caution": "Some of these results are doubtful; see the notes after them.", "values": {"resistivity_300K_microohm_cm": 16, "resistivity_by_axis_300K_microohm_cm": {"a": 26, "c": 9.2}, "resistivity_rise_300K_percent_per_K": 0.39, "resistivity_77K_microohm_cm": 1.7, "resistivity_of_8nm_wire_along_best_of_three_axes_300K_microohm_cm": 15, "current_weighted_mean_free_path_300K_nm": 7.3, "drude_lifetime_300K_fs": 12, "electronic_thermal_conductivity_by_wiedemann_franz_300K_W_per_m_K": 46, "plasma_energy_eV": 5.0, "plasma_energy_by_axis_eV": {"a": 3.7, "c": 7.0}, "root_mean_square_fermi_speed_1e6_m_per_s": 0.49, "states_of_both_spins_at_fermi_level_per_eV_per_atom": 0.52, "electron_phonon_coupling_lambda": 0.34, "transport_electron_phonon_coupling": 0.39, "phonon_energy_below_which_half_of_the_transport_coupling_lies_meV": 23, "phonon_energy_below_which_half_of_the_resistivity_at_77K_lies_meV": 20}, "structure": {"cell": {"a": 4.93, "c": 10.776}, "sites": [["Mg", "6c", 0, 0, 0.3742], ["Ni", "9d", 0.5, 0, 0.5], ["P", "3a", 0, 0, 0]], "relaxed_in": "r²SCAN", "starting_structure": "a calculated one from the Materials Project"}, "ground_state": {"method": "r²SCAN", "program": "dft", "energy_above_hull_meV_per_atom": 0, "magnetic_order": "none"}, "notes_on_the_results": {"notes": ["In μΩ cm, the resistivity is 1207 times the transport coupling, λ_tr, over the square of the plasma energy in eV, times 0.92 for how fully 300 K excites the phonons, and times 0.93 for the rest: the current favours the states that scatter least, and the bands change within kT of the Fermi level. The rise with temperature and the value at 77 K are by Ziman's formula, which at 77 K lay 10 to 80% above the full Boltzmann equation in our tests.", "The wire is a square one along c, the best of three directions at right angles, whose walls scatter every electron diffusely. Wires in other directions may differ: in our two tests on cubic metals, they gave up to 7% more in NiAl, and about twice as much in ReO₃.", "The mean free path isn't scaled to the converged plasma energy, and its convergence with the mesh for the Fermi surface wasn't checked. With an eighth of the points on the mesh for the Fermi surface, the resistivity comes out 3% lower, and changes by up to 4% along single directions, and the wire's differs by 2%. The full mesh's density of states is within 3% of the converged one. The phonons' own mesh wasn't refined. The phonons were calculated directly at none of the wavevectors that would double the primitive cell, so an instability there could be missed."]}, "run_times": {"this_property": ["r²SCAN single point, 2 runs (6 atoms): 3 s (5×5×5 k-mesh) and 7 s (11×11×11 k-mesh) on 4 vCPUs (Intel Xeon).", "r²SCAN relaxation (6 atoms, 8×8×8 k-mesh, 4 steps): 6 s on 4 vCPUs (Intel Xeon).", "r²SCAN DFPT electron–phonon coupling with its ground state, Boltzmann resistivity and Eliashberg equations (6 atoms, 6×6×6 k-mesh, 3×3×3 q-mesh, 18×18×18 fine k- and q-mesh): 4.5 min on 60 vCPUs (AMD EPYC).", "Together these used 4.5 vCPU-hours."]}}